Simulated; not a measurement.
{"formula": "BaSrCa2Sb2O", "space_group": "I4mm", "property": "spin–orbit splittings at the band edges", "method": {"name": "r²SCAN with spin–orbit coupling", "program": "dft", "known_error": "In our tests on 11 semiconductors with no atom heavier than tellurium, r²SCAN's split-off energies were typically 5% under the measured ones (in Carrier and Wei, arXiv:cond-mat/0403409), while its gaps are usually too narrow, and its spin splittings have had only one test against measurement (Sakano et al., arXiv:1205.3005)."}, "notes": ["The bands, and so the gap, were made self-consistent with spin–orbit coupling, with no atom moved.", "Coordinates of k are in the reciprocal axes of the conventional cell.", "The remaining notes are on the crystal's structure and ground state.", "Without spin–orbit coupling, a narrow gap in r²SCAN+rVV10 of a compound of Sb, Te, Hg or Tl can be too wide as well as too narrow.", "With spin–orbit coupling a gap in r²SCAN+rVV10 is usually too narrow, so it needn't be nearer the real one than the gap without."], "structure": {"cell": {"a": 4.823, "c": 17.336}, "sites": [["Ba", "2a", 0, 0, 0], ["Sr", "2a", 0, 0, 0.3303], ["Ca", "4b", 0, 0.5, 0.1719], ["Sb", "2a", 0, 0, 0.5415], ["Sb", "2a", 0, 0, 0.8003], ["O", "2a", 0, 0, 0.1794]], "relaxed_in": "r²SCAN+rVV10", "starting_structure": "a calculated one from the Open Quantum Materials Database"}, "values": {"r²SCAN_gap_without_the_coupling_eV": 0.97, "r²SCAN_gap_with_the_coupling_eV": 0.77, "valence_top_at": "zone-boundary point k = (0, 0, 1)", "conduction_bottom_at": "zone-boundary point k = (0, 0, 1)", "valence_spin_splitting_meV": 0, "valence_spin_splitting_coefficient_α_eV_Å": "under 0.05", "conduction_spin_splitting_meV": 0, "conduction_spin_splitting_coefficient_α_eV_Å": "under 0.05"}, "ground_state": {"method": "r²SCAN+rVV10", "program": "dft", "energy_above_hull_meV_per_atom": 4, "magnetic_order": "none"}, "notes_on_the_results": {"notes": ["Without the coupling, neither edge is a threefold level that lies clear of the other bands, so no split-off energy is given.", "Spins at the valence edge: the band's two branches lie within 1 meV of each other. Near the zone-boundary point k = (0, 0, 1) they have no splitting that is linear in k, or one with a coefficient under 0.05 eV Å. The fit gives about 0.012, which is too small to be resolved here.", "Spins at the conduction edge: the band's two branches lie within 1 meV of each other. Near the zone-boundary point k = (0, 0, 1) they have no splitting that is linear in k, or one with a coefficient under 0.05 eV Å. The fit gives about 0.012, which is too small to be resolved here."]}, "run_times": {"this_property": ["r²SCAN single point, 2 runs (7 atoms): 10 s (75 k-points) and 14 s (243 k-points) on 4 vCPUs (AMD EPYC).", "r²SCAN single point with band energies, 4 runs (7 atoms, 75 k-points): from 8 s (bands at 6 k-points) to 16 s (bands at 50 k-points) on 4 vCPUs (AMD EPYC), summing to 42 s.", "r²SCAN+SOC single point with band energies (7 atoms, 75 k-points, with a search for the band edges over many further k-points): 23 s on 16 vCPUs (AMD EPYC).", "Together these used 11 vCPU-minutes."]}}